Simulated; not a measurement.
{"property": "migration barrier, by several methods", "host": "SiC", "host_structure": "4H", "defect": "interstitial Mn", "charge": 2, "unpaired_electrons": 5, "definition": "The highest point of the lowest path that was found on which the guest can travel without end in at least one direction, counted from the defect's lowest form (a form is a relaxed local minimum), at a fixed charge and spin. As for diffusion in equilibrium, the path needn't pass through that form, though a guest that starts there has to get out of it first. The guest may take a host atom's site while that atom stays beside it (within 3.3 Å for the lowest form, unless the path has a lower one, and about 4.7 Å on the way, or 0.3 Å more in the larger cell). It leaves out the energy to form the defect, and any trapping at others. That path is r²SCAN's, for travel within the (0 0 1) plane. A rough first look in r²SCAN tried the charges +3, +2, +1 and 0. This one was taken as the lowest of those over part of the gap. It needn't be the stable one at a given Fermi level.", "in_every_method": "The structures are r²SCAN's, in fixed supercells on the host's r²SCAN lattice, and the other methods' values are at those. A method shares the doubts of those that it builds on. There is no zero-point, thermal or spin–orbit term, and the two functionals have no added dispersion term. The number of unpaired electrons is held. A charged cell has a uniform background, and no correction, which would nearly cancel in a barrier.", "check_against_measurements": "Only the two functionals were set against measurements of anything like this defect. The search can miss a lower form or path, which no later method would mend, and a measured barrier can include trapping or be along a harder direction.", "methods": [{"method": "r²SCAN", "program": "dft", "how": "Plane-wave PAW DFT, on the host's r²SCAN lattice, with the supercell fixed and all atoms free. Forms were relaxed from many starts and joined by climbing-image elastic bands, in r²SCAN at 420 eV, in 96 sites with one mean-value k-point. The search then went on from its low forms and hops in 400 sites with one mean-value k-point. In all it took 297 relaxations and 233 bands in r²SCAN. r²SCAN's barrier is from single points on the deciding structures, at 520 eV with 2×2×2 k-points. Those runs were made earlier, and aren't among the times below.", "known_error": "It missed 10 loosely measured barriers of interstitials, most in nitrides, by 0.43 eV on average (at worst 1.15 too low).", "barrier_eV": 2.34}, {"method": "HSE06", "program": "dft", "how": "r²SCAN's value, plus the change from r²SCAN to HSE06 in self-consistent single points, in 96 sites at 520 eV with one mean-value k-point.", "known_error": "With its own structures it did about as well as r²SCAN on those.", "barrier_eV": 2.2}, {"method": "RPA+ on r²SCAN's orbitals", "program": "dft", "how": "r²SCAN's value, plus the change from r²SCAN to exact exchange with random-phase correlation and a local short-range correction, evaluated once on r²SCAN's orbitals. That is for the whole cell of 96 sites at 500 eV, without the cores' correlation, at the one k-point (½, ½, 0).", "known_error": "It wasn't checked on this sort of defect, and was no nearer than r²SCAN to other guests' measured barriers. Another k-point moved its change by up to 0.24 eV in a test with a small gap, and by 0.03 or less in four others.", "barrier_eV": 2.48, "each_run_with_its_scf": ["13.6 minutes on 32 vCPUs, with 22 GiB", "14.5 minutes on 32 vCPUs, with 22 GiB"]}, {"method": "RPA+ on HSE06's orbitals", "program": "dft", "how": "HSE06's value, plus the change from HSE06 to exact exchange with random-phase correlation and a local short-range correction, evaluated once on HSE06's orbitals. That is for the whole cell of 96 sites at 500 eV, without the cores' correlation, at the one k-point (½, ½, 0).", "known_error": "It wasn't checked on this sort of defect, and was no nearer than r²SCAN to other guests' measured barriers. Other k-points moved its change by up to 0.05 eV in five hops in Si and Ge.", "barrier_eV": 2.39, "each_run_with_its_scf": ["17.6 minutes on 32 vCPUs, with 29 GiB", "18.4 minutes on 32 vCPUs, with 29 GiB"]}, {"method": "CCSD(T) embedded in RPA+", "program": "dft", "how": "The value in RPA+ on HSE06's orbitals, plus the change when coupled cluster with singles, doubles and perturbative triples replaces it for a region around the defect, in the same cell and at the same k-point. It keeps about 8 to 11 virtual natural orbitals for each occupied one, with an MP2 correction for more. The rest of the crystal stays in RPA+.", "known_error": "It wasn't checked on this sort of defect, and was no nearer than r²SCAN to other guests' measured barriers. A larger region or more virtual orbitals moved it by up to 0.03 eV in five simple closed-shell hops.", "why_null": "It wasn't run, since a region of whole shells, with all the nearest neighbours of the atoms that change, would have over about 33 occupied orbitals, the limit that was set for these machines' memory.", "barrier_eV": null}], "structures": {"about": "r²SCAN's places in the smaller cell, in Å, of the atoms near the change, at the minimum and then at the saddle, where like atoms are paired by nearness. The saddle needn't lie beside the minimum, so the arrows needn't show a single hop, and an atom's periodic image may be nearer to the guest than the place that is shown.", "unit_cell_ang": [[3.078, 0.0, 0.0], [-1.539, 2.665, 0.0], [0.0, 0.0, 10.077]], "supercell_ang": [[0.0, 0.0, 10.077], [0.0, 10.661, 0.0], [-9.233, -5.33, 0.0]], "atoms": ["Mn 0.00 0.00 0.00 → 0.65 0.83 -0.44", "Si 0.00 1.90 -1.36 → -0.10 1.85 -2.27", "C -1.56 2.69 -1.91 → -1.64 2.72 -1.99", "C 1.56 2.69 -1.91 → 1.56 2.66 -1.94", "C 0.00 1.84 0.65 → 0.01 1.81 1.02", "C 1.60 -0.93 0.64 → 1.54 -0.86 0.63", "C -1.60 -0.92 0.64 → -1.52 -0.87 0.62", "C 0.00 0.00 -1.96 → -0.03 -0.10 -2.04", "C 0.00 1.78 -4.41 → -0.02 1.79 -4.28", "Si 1.65 0.95 1.35 → 1.64 0.94 1.54", "Si 1.65 -0.96 -1.36 → 1.63 -1.03 -1.35", "Si -1.66 0.95 1.35 → -1.55 0.90 1.34", "Si 0.00 -1.91 1.35 → -0.01 -1.79 1.26", "Si -1.65 -0.96 -1.36 → -1.58 -0.92 -1.28", "Si -1.55 2.67 -3.80 → -1.70 2.75 -3.88", "Si 1.55 2.67 -3.80 → 1.65 2.72 -3.84", "Si 0.00 0.00 -3.84 → -0.01 -0.13 -3.89", "Si 3.09 1.78 -1.27 → 3.10 1.76 -1.26", "C 3.11 1.79 0.62 → 3.08 1.78 0.66", "C 3.11 0.01 -1.91 → 3.10 -0.03 -1.90", "Si 1.54 4.46 -1.27 → 1.52 4.43 -1.25", "Si -1.55 4.46 -1.27 → -1.54 4.45 -1.26", "Si -3.09 1.78 -1.27 → -3.09 1.76 -1.26", "Si 0.00 3.60 1.27 → 0.00 3.59 1.32"]}, "run_times": ["r²SCAN single point, in the DFT code, 2 runs (97 atoms): 14 to 15 s each on 16 vCPUs (AMD EPYC).", "HSE06 single point, in the DFT code, 2 runs (97 atoms): 52 to 56 s each on 16 vCPUs (AMD EPYC).", "RPA+ single point on r²SCAN's orbitals, in the DFT code, 2 runs (97 atoms): 818 to 870 s each on 32 vCPUs (AMD EPYC).", "RPA+ single point on HSE06's orbitals, in the DFT code, 2 runs (97 atoms): 1,057 to 1,106 s each on 32 vCPUs (AMD EPYC)."]}